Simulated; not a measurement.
{"formula": "Cu2TcBr6", "space_group": "R-3", "property": "altermagnetism and spin splitting", "method": {"name": "r²SCAN+rVV10", "program": "dft", "known_error": "Its classing of a given order agreed with a second analysis for all 137 antiferromagnets in our tests, so it is as sure as the calculated order and structure."}, "notes": ["These values belong to the calculated collinear order, which may well not be the real one, and another order would have others.", "The remaining notes are on the crystal's structure and ground state.", "Without a U, the gap in r²SCAN+rVV10 of a compound with moments on an open d shell can be several times too narrow.", "r²SCAN+rVV10 can choose the wrong magnetic order, or give one to a crystal that really has none."], "caution": "The crystal's structure or ground state is in some doubt; see the notes after the results.", "values": {"is_altermagnet": false, "largest_spin_moment_within_a_sphere_μB": 2.07}, "structure": {"cell": {"a": 6.541, "c": 18.282}, "sites": [["Cu", "6c", 0, 0, 0.2599], ["Tc", "3a", 0, 0, 0], ["Br", "18f", 0.0191, 0.322, 0.0812]], "relaxed_in": "r²SCAN+rVV10", "starting_structure": "a calculated one, made by putting other elements into a structure from the Materials Project or the Crystallography Open Database and relaxing it with the learned potential PET-OMat"}, "ground_state": {"method": "r²SCAN+rVV10", "program": "dft", "energy_above_hull_meV_per_atom": 0, "magnetic_order": "antiferromagnetic"}, "notes_on_the_results": {"notes": ["In the calculated order, spins are opposed in 2/3 of the Tc–Tc pairs at 6.54 Å and in 2/3 at 7.17 Å. The real crystal's pattern can be another.", "It isn't an altermagnet, since a translation takes one spin's atoms to the other's, which makes the two spins' bands the same at every k-point. None of the orders that were searched is one.", "The remaining notes are on the crystal's structure and ground state.", "A non-collinear magnetic order, of which none was calculated, is likely to be lower.", "In its magnetic order, a distortion strains the crystal by up to 0.2% and shifts atoms by up to 0.01 Å, which is averaged out in the structure that is given."]}}